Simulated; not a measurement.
{"formula": "DyPdZn", "space_group": "P-62m", "property": "optical response and colour of a metal", "method": {"name": "r²SCAN", "program": "our DFT code", "known_error": "In our tests on 21 metals, its reflectance near 633 nm missed the measured one by 4 percentage points in the median, but by 19 to 28 in copper, TiN and AuAl₂, and in an earlier test by 38 in VN."}, "notes": ["The spectrum is that of independent particles, without local fields or spin–orbit coupling. The free electrons' damping isn't calculated, but taken as 0.1 eV. The transitions between bands are smeared by 0.1 eV, and their lifetimes, which would smooth peaks and dips, are left out.", "A reflectance is a flat surface's at normal incidence, and the colour is that of its mirror reflection in daylight. They and ε are means over polarisations. The film is free-standing and has that mean ε, and the sunlight is AM1.5G. The sphere is far smaller than the wavelength, and a value for a range is a mean over photon energy.", "The 4f electrons of Dy are held in the core, so every transition from or to them is missing.", "The lowest plasmon is taken as the first energy at which ε₁ rises through zero with an ε₂ under 2, or under 5 if that zero is sharp. The strongest peak of energy loss can lie far higher. Over 8 eV ε₁ often grazes zero, so the plasmon can be many eV wide, and another zero could have counted. Its energy hasn't been tested against measurement.", "The remaining notes are on the crystal's structure and ground state.", "A real form can lie above another if it is made at high pressure or temperature. DFT can also misrank two forms, as r²SCAN puts rutile above anatase, and hcp Co above bcc.", "Dy is calculated as trivalent, with its 4f electrons held in the core, so their moment and levels are left out. Its PAW file is pslibrary's, regenerated with an added f projector that was set by agreement with VASP."], "caution": "The crystal's structure or ground state is in some doubt; see the notes after the results.", "values": {"unscreened_plasma_energy_of_free_electrons_eV": 3.87, "least_unscreened_plasma_energy_over_polarisations_eV": 3.3, "polarisation_of_plasmon_and_onset": "along c", "lowest_plasmon_eV": 12.82, "interband_onset_eV": null, "reflectance_percent": {"450 nm": 47, "550 nm": 48, "633 nm": 60, "650 nm": 61}, "permittivity_at_633_nm": {"ε1": -7.1, "ε2": 12}, "interband_ε2": {"0.5 eV": 109, "0.75 eV": 68, "1 eV": 35, "1.25 eV": 26, "1.5 eV": 18, "2 eV": 12, "3 eV": 10, "5 eV": 6.1}, "plasmonic_quality_−ε1/ε2_at_633_nm": 0.57, "colour_CIELAB": {"L*": 77, "a*": 6, "b*": 4, "C*": 7}, "sunlight_absorbed_by_an_opaque_piece_percent": 36, "daylight_through_a_10_nm_film_percent": 36, "width_of_hyperbolic_range_eV": 0.0, "absorption_of_a_small_sphere_in_water_um2_per_um3": {"400 to 700 nm": 22, "700 to 1350 nm": 5.2}, "mean_interband_ε2_from_800_to_2500_nm": 46}, "structure": {"cell": {"a": 7.238, "c": 3.823}, "sites": [["Dy", "3f", 0.4054, 0, 0], ["Pd", "1a", 0, 0, 0], ["Pd", "2d", "1/3", "2/3", 0.5], ["Zn", "3g", 0.7502, 0, 0.5]], "relaxed_in": "r²SCAN", "starting_structure": "a calculated one from the Materials Project"}, "ground_state": {"method": "r²SCAN", "program": "our DFT code", "energy_above_hull_meV_per_atom": 12, "magnetic_order_without_4f_moments": "none"}, "notes_on_the_results": {"notes": ["The free electrons' plasma energy is 3.87 eV (3.3 across c and 4.8 along c). The plasmon is given for light polarised along c, where the crystal conducts best. That polarisation's ε₁ first rises through zero at 3.25 eV, but with an ε₂ of 9.6 that is too damped to count as a plasmon. The lowest zero that is sharp, or has little loss, is the plasmon at 12.82 eV.", "For light polarised along c, the ε₂ of the transitions between bands is already over 1 at 0.3 eV, the lowest energy that is looked at, so no onset is given. A clear window, in which it stays under 1 just above the plasmon, is looked for only where the plasmon lies under 5 eV.", "The absorption of a small sphere of it in water has no strong, clear peak between 0.5 and 5 eV, but rises to 75 μm² per μm³ by 5 eV. The sphere's plasmon needs ε₁ near −3.5 and a small ε₂.", "From 3.26 eV to 3.50 eV, ε₁ is negative for one polarisation and positive for another. But to count as hyperbolic it has to be larger in size than ε₂ in both, and no such range is 0.05 eV wide. Within that stretch it comes nearest at 3.40 eV, where ε is −1.4 + 9.8i across c and 1.1 + 11i along c.", "The remaining notes are on the crystal's structure and ground state.", "The crystal lies 12 meV per atom above another structure of this formula, one built by analogy with a form of YPdZn, in space group Pnma."]}, "run_times": {"this_property": ["Our DFT code, r²SCAN single point with independent-particle optics (9 atoms, 396 k-points, 81 empty bands): 62 min on 4 vCPUs (AMD EPYC)."]}}